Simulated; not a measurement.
{"formula": "Fe2AlSi", "space_group": "P4/mmm", "property": "optical response and colour of a metal", "method": {"name": "r²SCAN", "program": "dft", "known_error": "In our tests on 21 metals, its reflectance near 633 nm missed the measured one by 4 percentage points in the median, but by 19 to 28 in copper, TiN and AuAl₂, and in an earlier test by 38 in VN."}, "notes": ["The spectrum is that of independent particles, without local fields or spin–orbit coupling. The free electrons' damping isn't calculated, but taken as 0.1 eV. The transitions between bands are smeared by 0.1 eV, and their lifetimes, which would smooth peaks and dips, are left out.", "A reflectance is a flat surface's at normal incidence, and the colour is that of its mirror reflection in daylight. They and ε are means over polarisations. The film is free-standing and has that mean ε, and the sunlight is AM1.5G. The sphere is far smaller than the wavelength, and a value for a range is a mean over photon energy. The dip is the lowest clear local minimum from 390 to 750 nm, and its place is only rough.", "These are the figures of the magnetic order that is given, and can change much with that order. The plasma energy and colour can be far off if the moments are false.", "The lowest plasmon is taken as the first energy at which ε₁ rises through zero with an ε₂ under 2, or under 5 if that zero is sharp. The strongest peak of energy loss can lie far higher. Over 8 eV ε₁ often grazes zero, so the plasmon can be many eV wide, and another zero could have counted. Its energy hasn't been tested against measurement.", "The remaining notes are on the crystal's structure and ground state.", "r²SCAN puts the magnetic metals Cr, Fe and Co too low in energy beside many of their compounds, so one that has been made can seem unstable, most of all where that element is among its competing phases."], "caution": "The crystal's structure or ground state is in some doubt; see the notes after the results.", "values": {"unscreened_plasma_energy_of_free_electrons_eV": 5.27, "polarisation_of_plasmon_and_onset": "none, as they are those of the mean ε", "lowest_plasmon_eV": 23.2, "interband_onset_eV": null, "reflectance_percent": {"450 nm": 44, "550 nm": 49, "633 nm": 45, "650 nm": 45}, "permittivity_at_633_nm": {"ε1": 8.5, "ε2": 16}, "dip_in_reflectance": {"wavelength_nm": 420, "reflectance_percent": 40}, "interband_ε2": {"0.5 eV": 8.1, "0.75 eV": 4.4, "1 eV": 3.6, "1.25 eV": 5.6, "1.5 eV": 9.7, "2 eV": 17, "3 eV": 13, "5 eV": 6.1}, "colour_CIELAB": {"L*": 75, "a*": -3, "b*": 4, "C*": 5}, "sunlight_absorbed_by_an_opaque_piece_percent": 49, "daylight_through_a_10_nm_film_percent": 26, "width_of_hyperbolic_range_eV": 0.0, "absorption_of_a_small_sphere_in_water_um2_per_um3": {"400 to 700 nm": 15, "700 to 1350 nm": 9.5}, "mean_interband_ε2_from_800_to_2500_nm": 5.7}, "structure": {"cell": {"a": 3.92, "c": 2.787}, "sites": [["Fe", "2e", 0, 0.5, 0.5], ["Al", "1a", 0, 0, 0], ["Si", "1c", 0.5, 0.5, 0]], "relaxed_in": "r²SCAN", "starting_structure": "a calculated one from the Alexandria database"}, "ground_state": {"method": "r²SCAN", "program": "dft", "energy_above_hull_meV_per_atom": 44, "magnetic_order": "ferromagnetic", "kind_of_order_is_decided_in_this_method": false}, "notes_on_the_results": {"notes": ["The DFT code found the electrons' ground state again for the spectrum, with its own PAW datasets, at the structure that an earlier build had relaxed. Its warning of lost_moment is only that some moments ended smaller than they began. We checked that they keep the ground state's order, and roughly its sizes. The spectrum's ε₁ includes, at each photon energy, the part from the empty bands above those that are summed, and from the atoms' cores where their datasets allow that.", "The mean ε₁ first rises through zero at 1.21 eV, but with an ε₂ of 6.6 that is too damped to count as a plasmon. The lowest zero that is sharp, or has little loss, is the plasmon at 23.20 eV.", "Up to 8 eV, the mean ε₂ of the transitions between bands has local peaks of 18 at 2.2 eV and 13 at 6.3 eV. It is already over 1 at 0.3 eV, the lowest energy that is looked at, so no onset is given. A clear window, in which it stays under 1 just above the plasmon, is looked for only where the plasmon lies under 5 eV.", "At 633 nm, depending on the polarisation, it reflects 46% across c and 43% along c, a contrast of 3 points.", "Between 0.5 and 5 eV, a small sphere of it in water absorbs with its most prominent peak at 3.46 eV, where its cross-section for each volume is 49 μm² per μm³ and ε is −0.79 + 6.0i for the polarisation that absorbs most. The sphere's plasmon needs ε₁ near −3.5 and a small ε₂.", "From 7.74 eV to 8 eV, the highest that is looked at, ε₁ is negative for one polarisation and positive for another. But to count as hyperbolic it has to be larger in size than ε₂ in both, and no such range is 0.05 eV wide. Within that stretch it comes nearest at 7.82 eV, where ε is 1.4 + 14i across c and −1.6 + 16i along c.", "The remaining notes are on the crystal's structure and ground state.", "Another structure of this formula, one from OQMD in space group Pm-3m, lies 16 meV per atom below the crystal.", "The magnetic order is undecided, since the lowest states are too close to rank with confidence. DFT often gives a metal weak moments that the real one lacks, so this one's may not be real."]}, "run_times": {"this_property": ["r²SCAN single point with independent-particle optics (4 atoms, 4,608 k-points, 25 empty bands, k·p interpolation between 2,304 of the k-points, spin-polarised): 96 s on 16 vCPUs (Intel Xeon)."]}}